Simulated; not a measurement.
{"formula": "NpCl5", "space_group": "I4/m", "property": "magnetic ordering temperature, exchange couplings and magnons", "method": {"name": "r²SCAN+rVV10 fit to collinear orders' energies, with a classical Monte Carlo", "program": "The DFT code and UppASD 6.0.2", "known_error": "Our tests had too few crystals with such spins to give its error."}, "notes": ["These values belong to the calculated collinear order, which may well not be the real one, and another order would have others.", "The couplings are from the energies of collinear orders, with the relaxed crystal held. 12 runs were made, in cells of up to 24 atoms. The k-meshes have 15 to 36 points. The order's distortion, which is averaged out of the structure, is left out of these runs too. It lowers the calculated order, so the model can understate that order's stability and its ordering temperature.", "The Curie–Weiss temperature is much rougher than an ordering temperature, and can have the wrong sign where couplings compete.", "With the same couplings, quantum spins S would have mean-field and Curie–Weiss temperatures (S + 1)/S times as large as these classical ones.", "The remaining notes are on the crystal's structure and ground state.", "A partly filled 5f shell has several states in r²SCAN, and a calculation can end in one that is up to 0.1 eV per atom above the lowest, with another gap and another ranking of the magnetic orders.", "The ground state's moments on neptunium are the spins alone, without the orbital moments that spin–orbit coupling brings. The real moments on neptunium, and their order, may be quite different, or they may vanish.", "r²SCAN puts the filled 5f levels of neptunium too high and the empty ones too low, so the real gap may be much wider than r²SCAN's, as it was by 1.5 to 2 eV in our tests of three dioxides.", "r²SCAN+rVV10 can choose the wrong magnetic order, or give one to a crystal that really has none."], "caution": "Some of these results are doubtful; see the notes after them.", "structure": {"cell": {"a": 8.041, "c": 5.356}, "sites": [["Np", "2a", 0, 0, 0], ["Cl", "2b", 0, 0, 0.5], ["Cl", "8h", 0.0845, 0.2935, 0]], "relaxed_in": "r²SCAN+rVV10", "starting_structure": "a calculated one from the Alexandria database"}, "values": {"neel_temperature_K": null}, "ground_state": {"method": "r²SCAN+rVV10", "program": "dft", "energy_above_hull_meV_per_atom": 36, "magnetic_order": "antiferromagnetic"}, "notes_on_the_results": {"notes": ["The fit is too poor for any of the figures below to be given as a value. Such a misfit comes from couplings of more than two spins, from orbitals that are filled differently in different orders, or from longer couplings than could be fitted.", "They are fitted to E = −Σ J e·e over pairs of unit vectors, so a positive J favours parallel spins. There are 3 couplings, out to 8.0 Å, which take in those of longer bonds. Of the couplings, 1 is too small to tell from none, and taken as none. The fit misses the energies by 0.59 meV per spin, where those energies span 3.9 meV per spin. The spins are Np 2.0 μB, by the orders' net moments. Spin–orbit coupling is left out, and the functional describes the f moments of Np badly, so what follows may be far from the truth.", "The chief couplings in meV, each with the first atom's number of such neighbours and how their spins lie: Np–Np −1.43 (2 at 5.36 Å, opposed), +0.19 (8 at 6.29 Å, half opposed).", "All of one atom's couplings add up to: Np +2.85 meV. In such a sum each counts as positive where it favours this order. In the model, parallel spins lie 2.1 meV per spin above this order, with the structure held.", "Cooled in UppASD, the model ends in a spiral or canted state, 0.05 meV per spin below this order. That gain is 3.5% of the cooled state's energy. In that state the Np–Np pairs at 6.29 Å that are opposed in this order have a mean cosine of +0.12, and the Np–Np pairs at 6.29 Å that are parallel in this order have a mean cosine of +0.15. The gain is under twice what the fit misses its own energies by, so it doesn't show which state is really lower.", "In a classical Monte Carlo (UppASD) the cooled state orders at 2.3 K, against 11 K in mean field. That state isn't the collinear order that was calculated. Many other orders have almost the same energy, and the order in which the simulated sample began may only be frozen in, so the Monte Carlo's figure is an upper bound. The Curie–Weiss temperature is −5.0 K for these classical spins.", "The remaining notes are on the crystal's structure and ground state.", "In its magnetic order, a distortion strains the crystal by up to 0.2%, which is averaged out in the structure that is given."]}, "run_times": {"this_property": ["r²SCAN+rVV10 single point, 8 runs (spin-polarised): from 21 s (24 atoms, 3×3×3 k-mesh) to 2.9 min (12 atoms, 36 k-points) on 16 vCPUs, summing to 10 min.", "r²SCAN+rVV10 single point, 4 runs (12 atoms, 24 k-points, spin-polarised): 68 s to 1.9 min each on 4 vCPUs (Intel Xeon), summing to 6.2 min.", "UppASD, classical Heisenberg Monte Carlo temperature scan with the model's ground state (2 spins and 10 couplings per cell, supercells of some thousands of spins): 31 s on 16 vCPUs (AMD EPYC).", "Together these used 3.3 vCPU-hours."]}}